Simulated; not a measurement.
{"formula": "Yb3B5O12", "space_group": "Pmna", "property": "effective masses", "method": {"name": "r²SCAN without spin–orbit coupling or phonons, as the bare bands' conductivity masses, averaged over each edge's carriers at 300 K", "program": "The DFT code and BoltzTraP2 26.3.1"}, "notes": ["A carrier's mass is the harmonic mean over directions.", "The distance to the next band is the least at one k-point, among the states within 0.1 eV of the edge.", "A density-of-states mass is that of one band with both spins which would hold as many carriers.", "Spin–orbit coupling on its heavy atoms can change the masses markedly.", "The moments are held in their order, which a real crystal may have lost at 300 K. Another order, even of nearly the same energy, can halve or double a heavy mass.", "Values are capped at 50 mₑ. A heavier mass is only rough, and the interpolation's noise can make it far too light.", "Coordinates of k are in the reciprocal axes of the conventional cell.", "The remaining notes are on the crystal's structure and ground state.", "The measured crystal that matches it was made under high pressure, and may be only metastable at normal pressure.", "r²SCAN binds trivalent Yb too weakly, by about 0.6 eV for each Yb atom beyond its usual error, and divalent YbCl₂ by 0.4, in our tests against measurement. It also puts Yb's filled 4f levels too high, which narrows the gap of a compound of divalent Yb or closes it.", "Beside the open 4f shell of trivalent Ce, Eu or Yb, the gap in r²SCAN usually opens at the 4f levels, and was 4 to 8 times too narrow in our tests on five oxides.", "With spin–orbit coupling a gap in r²SCAN is usually too narrow, so it needn't be nearer the real one than the gap without.", "r²SCAN can choose the wrong magnetic order, or give one to a crystal that really has none."], "caution": "Some of these results are doubtful; see the notes after them.", "structure": {"cell": {"a": 12.74, "b": 4.601, "c": 12.449}, "sites": [["Yb", "4e", 0.1321, 0, 0], ["Yb", "8i", 0.1358, 0.0017, 0.308], ["B", "4f", 0.3379, 0.5, 0], ["B", "4h", 0, 0.4562, 0.3739], ["B", "4h", 0, 0.4619, 0.1504], ["B", "8i", 0.2019, 0.4696, 0.8487], ["O", "4g", 0.25, 0.6555, 0.25], ["O", "4h", 0, 0.2398, 0.0718], ["O", "4h", 0, 0.2415, 0.6392], ["O", "4h", 0, 0.3051, 0.2626], ["O", "8i", 0.0957, 0.3351, 0.4265], ["O", "8i", 0.0948, 0.3437, 0.8546], ["O", "8i", 0.2047, 0.2209, 0.1512], ["O", "8i", 0.2335, 0.3112, 0.5647]], "relaxed_in": "r²SCAN", "starting_structure": "a calculated one from the Materials Project"}, "values": {"electron_mass_mₑ": "over 50", "electron_masses_by_direction_mₑ": {"along b": 38, "along a": "over 50", "along c": "over 50"}, "electron_density_of_states_mass_mₑ": 15, "effective_density_of_conduction_states_at_300_K_per_cm3": 1.4e+21, "conduction_bottom_at": "zone-boundary point k = (0, 0.5, 0)", "distance_to_the_next_conduction_band_of_its_spin_eV": 0.0, "distance_to_the_conduction_bottom_of_the_other_spin_eV": "over 5", "hole_mass_mₑ": 20, "hole_masses_by_direction_mₑ": {"along b": 7.6, "along a": "over 50", "along c": "over 50"}, "hole_density_of_states_mass_mₑ": 8.9, "effective_density_of_valence_states_at_300_K_per_cm3": 6.7e+20, "valence_top_at": "Γ", "distance_to_the_next_valence_band_of_its_spin_eV": 0.0, "distance_to_the_valence_top_of_the_other_spin_eV": 0.27}, "ground_state": {"method": "r²SCAN", "program": "dft", "energy_above_hull_meV_per_atom": 0, "magnetic_order": "ferromagnetic", "kind_of_order_is_decided_in_this_method": false}, "notes_on_the_results": {"notes": ["Electrons, whose edge lies at the zone-boundary point k = (0, 0.5, 0): 38.4 mₑ along b, 140 along a and 150 along c, with a harmonic mean of 75. Their density-of-states mass, that of one band with both spins which would hold as many carriers as all their valleys do, is 14.9 mₑ. At the edge's own wavevector, the next band of its spin lies 0.03 eV higher. Among the states within 0.1 eV of the edge, that vertical distance falls to zero. The other spin's edge lies about 5.14 eV higher.", "Holes, whose edge lies at Γ: 7.59 mₑ along b, 110 along a and 110 along c, with a harmonic mean of 20.0. Their density-of-states mass, that of one band with both spins which would hold as many carriers as all their valleys do, is 8.91 mₑ. At the edge's own wavevector, the next band of its spin lies 0.01 eV lower. Among the states within 0.1 eV of the edge, that vertical distance falls to zero. The other spin's edge lies about 0.27 eV lower.", "HSE06 puts the valence top near k = (0, 0.33, 0), so the holes' masses may differ from these.", "The gap of these bands, 0.71 eV, is well under HSE06's, 4.40, so their edges may be other states than the real ones, or have other shapes.", "A check of the slopes at some points suggests that the interpolation makes the electrons about 9% too heavy.", "The remaining notes are on the crystal's structure and ground state.", "The magnetic order is undecided, since the lowest states are too close to rank with confidence.", "The ground state's band edges weren't searched for again with spin–orbit coupling, so its gap with that may be too wide."], "on_the_method": {"known_error": "We have no test on magnets or on bands as narrow as its electrons' and holes', whose masses depend strongly on the functional, and whose real carriers often hop as small polarons."}}, "run_times": {"this_property": ["r²SCAN single point with band energies, 9 runs (80 atoms, 72 k-points, spin-polarised): from 55 s (bands at 1 k-point) to 3.4 min (bands at 108 k-points) on 16 vCPUs, summing to 24 min.", "BoltzTraP2, band interpolation and Boltzmann transport (80 atoms, 48 bands, 50 irreducible k-points): 8 s on 4 vCPUs (AMD EPYC).", "Together these used 6.4 vCPU-hours."]}}